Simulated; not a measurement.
{"step": "AlBr3* → AlBr2* + Br*", "face": "Mo(111)", "about": "Part of a network of reactions for the thermal atomic layer deposition of Mo on itself. The slab was cut from the crystal at rev-vdW-DF2's lattice (a = 3.149 Å), and is 9.7 Å thick, with its lowest 50% of atoms held. In rev-vdW-DF2 its surface energy is 8% above that of the lowest face that was tried, (110). In rev-vdW-DF2's tests of this slab with Cl, CO and an adatom, a finer k-mesh than the energies' moved an energy of adsorption by up to 0.03 eV (1.5%), a wider cell (where the site was the same) by 0.010 eV (0.6%), and more held layers by 0.06 eV (3.7%), where the percentages are of those energies' mean size.", "method": "Plane-wave PAW DFT in our DFT code. rev-vdW-DF2 made the structures and vibrations, from starts that learned potentials proposed, and r²SCAN+rVV10, optB88-vdW and RPBE are single points on those structures. optB88-vdW is close kin to rev-vdW-DF2, so their agreement shows little, and RPBE has no dispersion, so it binds large fragments too weakly. A star marks what is adsorbed. Each fragment is alone in its cell on a clean face, where a film that grows is crowded and rough. Energies are electronic, with no zero-point energy unless they say so. The slab is Mo84, with its lowest 42 atoms held, in a cell of 1.20 nm² by 25 Å, with a dipole correction. Its k-mesh is 2×2 shifted for structures and 3×3 shifted for energies, which are extrapolated from a Gaussian smearing of 0.2 eV. Each energy had a search for lower electronic states. rev-vdW-DF2's also tested for a magnet, and the other methods have spin only where it found one. Wavenumbers are with the slab held still, so by the reduced mass the stretch of a bond to one of its atoms is too low, by up to about half where that atom is much the lighter. Reactants and products are each at their lowest found, and apart, from runs that aren't among those timed here. Free molecules and solids were relaxed in rev-vdW-DF2 too, in cells and meshes of their own, and each method has one cutoff for them and the slab. Atoms count as bonded within 1.22 times the sum of their covalent radii plus 0.1 Å, and hollows of different stacking aren't told apart.", "search": "The learned potential PET-MAD began 18 scans and 40 guesses with the bonds half made, and refined the lowest, which it also tried at 24 other places. Another learned potential climbed from 32 copies of the lowest tops. DFT tried 3 of the lowest paths, and a lower one may exist. Moves between sites and conformers are taken to be faster than the step. One calculator jumped between all these structures, which is the likely cause of any warning on its trajectory's energy.", "known_errors": ["Against 15 barriers of small molecules on Ru, Rh, Ir and NiAl, derived from measurements (three are those of functionals that match molecular beams, one of them RPBE), the mean absolute error was 0.41 eV (46% of the mean size) in rev-vdW-DF2, 0.50 (55%) in r²SCAN+rVV10, 0.35 (39%) in optB88-vdW and 0.16 (18%) in RPBE. On average rev-vdW-DF2 put the 7 from the gas 0.56 eV (77%) too low, the 5 splittings on the surface 0.29 eV (31%) too low and the 3 recombinations 0.28 eV (22%) too high. In rev-vdW-DF2, 29 differences between them of over 0.2 eV (0.87 on average) were 58% off, and 86% had the right sign. So rev-vdW-DF2 missed our pass mark (0.2 eV and 25%, with differences under 50% off and 85% right in sign). RPBE met it. Trends between faces are barely tested. No measured case had a halogen, a precursor or a large ligand, or was on Mo or a silicide.", "In all 26 whole reactions that were checked against tabulated enthalpies (of metal halides, carbonyls and RuO₄), all four methods put the way from the gaseous precursor to the film too far uphill, by a mean 1.6 to 1.9 eV a molecule (47% to 57% of the mean size). Their spread doesn't show this error, and how it's shared among the steps is unknown.", "A random 162 steps were searched again on PET-MAD alone, about three times as hard and from another seed. In rev-vdW-DF2 its top was over 0.1 eV lower (about 14% of a typical barrier) in 24, and that much higher in 11. Only 10 of the lower ones were converged saddles that lead to the products, and those were at most 0.5 eV lower.", "As a test of the program alone, VASP made r²SCAN+rVV10 single points on the same structures for 1099 steps of smaller fragments without spin. Its barriers differed from our DFT code's by a mean 0.004 eV (0.6% of their mean size), and by at most 0.03."], "outcome": "The top is a saddle that was converged on DFT's forces, with a negative curvature along its mode. DFT relaxations from its two sides gave the structures before and after it. Those could stop at 0.05 eV/Å, so either may be a shelf and no true minimum.", "top_above_the_reactants_eV": {"rev-vdW-DF2": 0.18, "r²SCAN+rVV10": 0.22, "optB88-vdW": 0.15, "RPBE": 0.14, "range": "0.08 eV, 46% of their mean size (0.07 eV without RPBE)"}, "top_above_the_free_molecule_eV": {"rev-vdW-DF2": -4.01, "r²SCAN+rVV10": -4.41, "optB88-vdW": -3.95, "RPBE": -2.92, "range": "1.49 eV, 39% of their mean size (0.46 eV without RPBE)", "signs": "agree"}, "reaction_energy_eV": {"rev-vdW-DF2": -0.39, "r²SCAN+rVV10": -0.44, "optB88-vdW": -0.39, "RPBE": -0.36, "range": "0.08 eV, 20% of their mean size (0.05 eV without RPBE)", "signs": "agree"}, "rates": {"about": "By transition-state theory, at kT/h over the highest in free energy of the top and the two sides, with no tunnelling, diffusion or count of equivalent paths. Where two fragments meet, a constant is per site, and is to be multiplied by both coverages. The adsorbate's atoms vibrate harmonically on a rigid slab, with imaginary modes and those under 50 cm⁻¹ raised to that, which understates the entropy of what is loosely bound.", "°C": [200, 300, 400], "forward": {"rev-vdW-DF2_zero_point_change_to_the_top_eV": -0.01, "rev-vdW-DF2_prefactor_over_the_top_at_300_°C_per_s": "3.0e+12", "log10_rate_constant_per_s": {"rev-vdW-DF2": [10.7, 11.0, 11.2], "r²SCAN+rVV10": [10.2, 10.6, 10.9], "optB88-vdW": [10.9, 11.2, 11.4], "RPBE": [11.0, 11.3, 11.5], "range": [0.8, 0.7, 0.6], "range_without_RPBE": [0.7, 0.6, 0.5]}}, "backward": {"rev-vdW-DF2_zero_point_change_to_the_top_eV": 0.0, "rev-vdW-DF2_prefactor_over_the_top_at_300_°C_per_s": "1.1e+12", "log10_rate_constant_per_s": {"rev-vdW-DF2": [5.9, 7.0, 7.8], "r²SCAN+rVV10": [4.9, 6.2, 7.0], "optB88-vdW": [6.3, 7.3, 8.0], "RPBE": [6.7, 7.6, 8.3], "range": [1.8, 1.4, 1.3], "range_without_RPBE": [1.4, 1.1, 1.0]}}, "from_the_gas": {"about": "Of an ideal gas that is trapped at every collision, and then either leaves or takes this step, on 15 sites a nm².", "collisions_per_site_and_s_at_10_Pa": [4900.0, 4500.0, 4100.0], "log10_chance_per_collision": {"rev-vdW-DF2": [0.0, 0.0, 0.0], "r²SCAN+rVV10": [0.0, 0.0, 0.0], "optB88-vdW": [0.0, 0.0, 0.0], "RPBE": [0.0, 0.0, 0.0], "range": [0.0, 0.0, 0.0], "range_without_RPBE": [0.0, 0.0, 0.0]}}}, "in_rev-vdW-DF2": {"apart": {"AlBr3*": "Al to 7 Mo; Br to 1 Mo (×3)", "AlBr2*": "Al to 7 Mo; Br to 1 Mo (×2)", "Br*": "Br to 3 Mo"}, "along_the_path": {"before": {"eV_against_the_top_on_the_structures_mesh": -0.17, "parting_Al1–Br2_Å": 2.57, "bonded": "Al to 7 Mo; Br to 1 Mo (×3)"}, "top": {"eV_against_the_top_on_the_structures_mesh": 0.0, "parting_Al1–Br2_Å": 3.63, "bonded": "Al to 7 Mo; Br to 1 Mo (×3)"}, "after": {"eV_against_the_top_on_the_structures_mesh": -0.64, "parting_Al1–Br2_Å": 4.71, "bonded": "Al to 7 Mo; Br to 3 Mo; Br to 1 Mo (×2)"}}, "at_the_top": {"bonds_to_the_slab_Å": {"Al1–Mo(s)": [2.63, 2.77, 2.83, 2.84, 3.07, 3.09, 3.1], "Br2–Mo(s)": [2.47], "Br3–Mo(s)": [2.62], "Br4–Mo(s)": [2.62]}, "own_bonds_Å": {"Al1–Br3": 2.52, "Al1–Br4": 2.53}, "bader_charge_e": -0.65, "bader_charges_e": {"Al1": 1.17, "Br2": -0.51, "Br3": -0.65, "Br4": -0.65}, "work_function_eV": {"clean": 4.27, "with_it": 4.73}, "d_band_centre_of_the_bonded_atoms_when_clean_eV": -0.17, "largest_move_of_a_slab_atom_Å": 0.15, "wavenumbers_cm-1": "39i 26 31 40 52 100 132 141 173 186 261 307", "structure_Å": "Al1 0.00 0.00 1.07; Br2 3.28 -0.61 2.50; Br3 -0.37 1.95 2.61; Br4 -1.11 -1.66 2.62; Mo(s) -0.01 0.01 -1.56; Mo(s) -2.51 0.50 -0.69; Mo(s) 0.83 -2.38 -0.69; Mo(s) 1.67 1.92 -0.69; Mo(s) -0.90 2.51 0.10; Mo(s) 2.56 -0.49 0.14; Mo(s) -1.76 -1.99 0.10"}}, "notes": ["No barrier was sought between the gas and its adsorbed state."], "run_times": ["a search for a fragment's poses with the learned potential PET-MAD (88 atoms): 554 s on 16 vCPUs (AMD EPYC).", "a search for a step's saddles with the learned potential PET-MAD (88 atoms): 374 s on 16 vCPUs (AMD EPYC).", "rev-vdW-DF2 search for a saddle and its ends in our DFT code, with the learned potential PET-MAD choosing the steps, 2 runs (88 atoms): 829 to 982 s each on 16 vCPUs (AMD EPYC).", "rev-vdW-DF2 relaxation of a slab in our DFT code (84 atoms): 71 s on 16 vCPUs (Intel Xeon).", "rev-vdW-DF2 single point on a slab in our DFT code, with a search for lower electronic states, 3 runs (84 to 88 atoms): 55 to 929 s each on 16 vCPUs (AMD EPYC, Intel Xeon).", "r²SCAN+rVV10 single point on a slab in our DFT code, with a search for lower electronic states, 2 runs (84 to 88 atoms): 183 to 339 s each on 16 vCPUs (AMD EPYC).", "optB88-vdW single point on a slab in our DFT code, with a search for lower electronic states, 2 runs (84 to 88 atoms): 67 to 81 s each on 16 vCPUs (AMD EPYC, Intel Xeon).", "RPBE single point on a slab in our DFT code, with a search for lower electronic states, 2 runs (84 to 88 atoms): 72 to 168 s each on 16 vCPUs (AMD EPYC, Intel Xeon).", "searches for saddles and their ends with a learned potential, and not DFT (88 atoms): 22 s on one shared H100.", "rev-vdW-DF2 force constants of an adsorbate by finite differences in our DFT code (88 atoms): 1,462 s on 16 vCPUs (Intel Xeon)."]}